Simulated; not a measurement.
{"material": "amorphous Cu₅₅B₁₆Zr₁₆Co₁₃", "nominal_atomic_percent": {"B": 16.0, "Co": 13.0, "Cu": 55.0, "Zr": 16.0}, "how_its_cells_were_made": "The learned potential PET-OMat-S 1.0 cooled 6 melts of about 100 atoms (starting temperature 2900 to 3900 K) at 81 to 110 K/ps, with its pressure corrected to DFT's, to 45% of their starting temperature, and then to 300 K in a few ps. VASP, in r²SCAN at one k-point, with collinear spin from a ferromagnetic start, then relaxed each glass's atoms and volume at 0 K. So fast a quench leaves more disorder than a real glass has, and the composition may really crystallise or unmix.", "cell": "Number 3 of 6. One cell's values scatter about the glass's.", "atoms_in_the_cell": {"B": 16, "Co": 13, "Cu": 55, "Zr": 16}, "structure": {"method": "A learned potential's quench, relaxed in r²SCAN by VASP.", "cubic_cell_side_angstrom": 10.742, "positions_angstrom": {"B": [[7.08, 4.85, 0.32], [2.52, 10.64, 1.99], [5.26, 8.41, 8.24], [7.07, 0.52, 8.8], [4.01, 2.57, 8.71], [2.54, 1.61, 8.72], [5.01, 9.67, 5.44], [8.18, 1.85, 9.14], [2.4, 1.87, 5.0], [3.92, 1.25, 7.6], [6.59, 1.83, 9.9], [5.91, 5.66, 1.28], [3.06, 2.26, 10.17], [3.25, 9.61, 5.23], [3.36, 4.78, 5.88], [1.85, 4.95, 6.61]], "Co": [[5.24, 5.48, 5.79], [1.67, 0.02, 4.83], [10.57, 6.32, 1.08], [7.16, 3.85, 9.25], [0.92, 9.63, 2.23], [4.19, 7.82, 5.08], [0.83, 6.56, 7.48], [3.98, 9.34, 7.16], [4.01, 0.7, 5.77], [7.74, 0.35, 10.74], [7.85, 2.91, 0.39], [1.74, 3.84, 4.84], [2.71, 2.85, 6.96]], "Cu": [[0.38, 7.56, 3.67], [7.35, 5.08, 7.22], [8.93, 1.7, 2.19], [4.07, 3.04, 5.0], [0.46, 1.8, 8.5], [2.92, 4.37, 9.32], [8.87, 6.91, 7.86], [0.94, 5.07, 2.98], [9.77, 10.5, 1.05], [6.47, 6.64, 3.17], [2.63, 4.15, 1.37], [7.72, 10.31, 2.57], [4.74, 7.67, 1.79], [6.74, 8.85, 0.93], [0.36, 8.64, 0.12], [7.94, 6.57, 1.12], [9.4, 8.31, 1.92], [8.82, 8.14, 10.17], [2.09, 0.17, 7.4], [7.77, 9.97, 5.26], [3.96, 6.02, 0.25], [9.89, 3.53, 3.86], [9.98, 8.06, 5.97], [1.67, 8.6, 6.19], [10.61, 10.3, 6.81], [2.13, 6.91, 1.94], [9.89, 1.94, 10.58], [0.71, 4.22, 8.18], [2.91, 8.83, 3.31], [8.47, 0.92, 7.01], [9.32, 5.89, 3.11], [2.8, 8.92, 0.76], [4.71, 2.98, 2.72], [5.97, 8.97, 3.65], [6.27, 3.63, 4.83], [9.23, 3.15, 7.97], [1.07, 3.32, 10.52], [6.12, 10.41, 7.11], [3.48, 1.56, 1.22], [3.47, 0.85, 3.48], [7.71, 5.59, 4.91], [4.96, 4.51, 8.1], [2.02, 6.41, 5.01], [8.46, 9.26, 7.53], [4.74, 10.17, 1.84], [2.28, 8.92, 8.94], [10.04, 3.91, 1.46], [4.42, 8.26, 10.03], [9.64, 10.67, 9.18], [8.58, 1.48, 4.49], [10.67, 8.51, 8.48], [6.15, 1.39, 1.46], [8.36, 3.36, 5.8], [8.4, 7.9, 4.1], [6.82, 9.22, 9.26]], "Zr": [[0.19, 2.08, 5.93], [6.18, 2.37, 7.38], [10.28, 5.33, 5.84], [3.5, 6.71, 7.45], [1.06, 1.99, 2.72], [9.33, 5.13, 9.86], [4.04, 5.5, 3.4], [5.07, 3.55, 0.05], [4.72, 0.3, 9.67], [6.0, 0.99, 4.24], [7.37, 4.02, 2.56], [6.45, 7.69, 6.23], [1.44, 0.33, 10.54], [10.12, 10.14, 3.99], [1.46, 6.47, 10.01], [6.37, 6.51, 9.45]]}}, "density": {"method": "The volume that VASP's r²SCAN gave after the learned potential's quench.", "known_error": "Against 31 measured amorphous metals it was 3% high on average, and its root-mean-square error in a change was 9%.", "g_per_cm3": 7.89}}